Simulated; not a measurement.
{"formula": "Y2Pd5Ga", "space_group": "I4mm", "property": "relaxed structure and formation energy", "method": {"name": "r²SCAN", "program": "dft", "known_error": "On alloys and other crystals with few anions or none in our tests, it missed measured formation enthalpies by 0.05 eV per atom and volumes by 1.5% on average. Its competing phases and elements may have used any of our builds. Put on one zero, their energies agreed within 0.13 meV per atom in nine of ten, but about one magnetic run in fifty ended in another state."}, "notes": ["A learned potential took the relaxation's first steps, and DFT finished it. No distortion of lower symmetry was looked for, except any that an order of spins or orbitals brings, so the crystal may be unstable against one.", "The hull is built from a list of measured and predicted phases of these elements, in the same method. Most of those were relaxed by a learned potential and then loosely by DFT, which in a few left the potential's cell as it was.", "In our tests the cohesive energies of 22 transition metals missed by 0.4 eV per atom on average, and a compound carries its elements' errors in proportion.", "The states at the Fermi level are averaged over about 0.1 eV.", "A label such as Pd1 counts that element's sites, in the structure's order.", "The formation energy is relative to hcp Y (ferromagnetic in r²SCAN, unlike the real metal; the moments lower that metal by about 40 meV per Y atom), fcc Pd (ferromagnetic in r²SCAN, unlike the real metal; the moments lower that metal by about 10 meV per Pd atom) and α-Ga.", "Our list of phases has no other structure of this formula, so none was compared."], "values": {"formation_energy_eV_per_atom": -0.818, "energy_above_hull_meV_per_atom": 98, "cohesive_energy_eV_per_atom": 4.77, "band_gap_eV": 0.0, "states_at_fermi_level_per_eV_per_atom": 0.29, "unenhanced_sommerfeld_coefficient_mJ_per_K2_per_mol_of_atoms": 0.67, "density_g_per_cm3": 9.05, "volume_Å3_per_atom": 17.88, "magnetic_order": "none", "dimensions_of_bonding": 3, "is_polar": true, "nearest_neighbours_Å": {"Pd–Ga": 2.52, "Pd–Pd": 2.8, "Y–Pd": 2.9}, "neighbours": {"Y": "10 Pd (4 at 2.90, 2 at 2.93 and 4 at 2.98 Å) and 2 Ga at 3.06 Å [distorted cuboctahedron]", "Pd1": "8 Pd (4 at 2.90 and 4 at 2.98 Å), 4 Y at 2.93 Å and 1 Ga at 3.32 Å", "Pd2": "1 Ga at 2.52 Å, 6 Pd at 2.80 to 3.07 Å and 4 Y (2 at 2.90 and 2 at 2.98 Å)", "Ga": "5 Pd (4 at 2.52 and 1 at 3.32 Å) and 4 Y at 3.06 Å"}, "lowest_mixture_of_other_formulas": [{"formula": "Y4Pd12Ga", "space_group": "Im-3m", "share_of_atoms": 0.708, "formation_energy_eV_per_atom": -0.91, "structure_is_from": "Alexandria"}, {"formula": "YPd2Ga", "space_group": "Pnma", "share_of_atoms": 0.167, "formation_energy_eV_per_atom": -0.921, "structure_is_from": "the Materials Project"}, {"formula": "YPdGa", "space_group": "Pnma", "share_of_atoms": 0.125, "formation_energy_eV_per_atom": -0.944, "structure_is_from": "the Materials Project"}], "energy_above_that_mixture_meV_per_atom": 98}, "structure": {"cell": {"a": 5.869, "c": 8.308}, "sites": [["Y", "4b", 0, 0.5, 0], ["Pd", "2a", 0, 0, 0.0016], ["Pd", "8c", 0.2383, 0.2383, 0.2567], ["Ga", "2a", 0, 0, 0.6024]], "relaxed_in": "r²SCAN", "before_relaxation": {"source": "a calculated one from the Alexandria database", "space_group": "I4mm", "cell": {"a": 5.916, "c": 8.347}, "sites": [["Y", "4b", 0, 0.5, 0], ["Pd", "2a", 0, 0, 0.0017], ["Pd", "8c", 0.2404, 0.2404, 0.2558], ["Ga", "2a", 0, 0, 0.5886]]}}, "notes_on_the_results": {"notes": ["No lower state came from starting with parallel spins."]}, "run_times": {"relaxation_and_ground_state": ["The learned potential PET-MAD, first guess at the structure, which DFT may not use (8 atoms): 10 s on 4 vCPUs (AMD EPYC).", "r²SCAN single point, 5 runs (8 atoms): from 12 s (75 k-points, spin-polarised) to 45 s (600 k-points) on 4 vCPUs (Intel Xeon), summing to 2.1 min.", "r²SCAN relaxation (8 atoms, 7×7×7 k-mesh, 6 steps): 32 s on 4 vCPUs (Intel Xeon).", "r²SCAN single point with band energies (8 atoms, 7×7×7 k-mesh, bands at 145 k-points): 62 s on 4 vCPUs (Intel Xeon).", "Together these used 15 vCPU-minutes."]}}